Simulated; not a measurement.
{"formula": "Sr3Ga2O6", "space_group": "I4/mmm", "property": "lattice thermal conductivity", "of": {"temperature_K": 300}, "method": {"name": "the phonons' Boltzmann equation with three-phonon, four-phonon and isotope scattering, and wave-like tunnelling between branches, on forces from r²SCAN", "program": "The DFT code, phono3py 4.13 and FourPhonon 1.3, with our own scripts for the force constants", "known_error": "In our test of r²SCAN near 300 K on 44 crystals that are bonded in three dimensions, it lay typically 13% above single crystals' measured values and 50% above polycrystals', and one in ten was off by a factor of 2."}, "notes": ["The crystal is taken as perfectly ordered, and any mixing of its elements on one kind of site, as in a solid solution, would usually lower the conductivity, and greatly if their masses differ widely.", "The conductivity is a mean over directions, for the perfect lattice as it is at 0 K, whether or not that survives to this temperature.", "The force constants were fitted to the forces in 80 randomly displaced supercells, with Born charges found by perturbation theory with r²SCAN.", "The strongest bonds set the cubic forces' share, which says little of a loosely held atom.", "The carriers' medians are weighted by the heat that each mode carries, and that of the free path needn't be the product of the other two. These medians follow whichever modes still carry the heat, so more scattering can raise them.", "Branches are counted from the lowest at each wavevector.", "The phonons' mesh has 726 wavevectors, and a listed mode's share of the heat is that of all its equivalent wavevectors together. The modes nearest Γ also stand for the longer waves that the mesh misses, so their shares, and those of the lowest frequencies, depend on the mesh.", "Tunnelling between branches is in the conductivity, and is left out of the shares of the heat and of the medians. Tunnelling isn't calculated again for any figure in grains, with one isotope or without four-phonon scattering.", "The grains' walls are taken to scatter every phonon.", "Wavevectors q are in the reciprocal axes of the conventional cell.", "The remaining notes are on the crystal's structure and ground state.", "The gap in r²SCAN is typically 20 to 30% too narrow, by our tests."], "values": {"conductivity_W_per_m_K": 5.7, "conductivity_by_axis_W_per_m_K": {"a": 6.2, "b": 6.2, "c": 4.5}, "isotopically_pure_conductivity_W_per_m_K": 5.7, "conductivity_in_100_nm_grains_W_per_m_K": 4.4, "lattice_thermal_diffusivity_mm2_per_s": 2.2, "isochoric_heat_capacity_MJ_per_m3_K": 2.53, "heat_carriers": {"median_free_path_nm": 17, "median_speed_km_per_s": 3.3, "median_lifetime_ps": 5.2, "percent_of_heat_capacity_that_carries_half_the_heat": 1.4}, "frequency_below_which_heat_is_carried_cm-1": {"50%": 79, "90%": 303}, "percent_of_heat_by_frequency_cm-1": {"0 to 50": 30, "50 to 100": 33, "100 to 150": 13, "150 to 200": 7, "200 to 250": 4, "250 to 300": 3, "300 to 350": 3, "350 to 400": 3, "over 400": 4}, "percent_of_heat_by_branch": {"1": 22, "2": 23, "3": 16, "4": 4, "5": 5, "6": 1, "7 to 33": 29}, "modes_that_carry_the_most_heat": [{"branch": 2, "at": "q = (1/11, 0, 1/3)", "equivalent_wavevectors": 8, "frequency_cm-1": 39, "speed_km_per_s": 4.0, "lifetime_ps": 23, "percent_of_heat": 3.6}, {"branch": 2, "at": "q = (1/11, 0, 0)", "equivalent_wavevectors": 4, "frequency_cm-1": 35, "speed_km_per_s": 4.2, "lifetime_ps": 31, "percent_of_heat": 3.4}, {"branch": 3, "at": "q = (0, 0, 1/3)", "equivalent_wavevectors": 2, "frequency_cm-1": 35, "speed_km_per_s": 6.2, "lifetime_ps": 44, "percent_of_heat": 3.2}, {"branch": 3, "at": "q = (1/11, 0, 1/3)", "equivalent_wavevectors": 8, "frequency_cm-1": 56, "speed_km_per_s": 5.7, "lifetime_ps": 9.5, "percent_of_heat": 3.0}, {"branch": 1, "at": "q = (1/11, 0, 0)", "equivalent_wavevectors": 4, "frequency_cm-1": 27, "speed_km_per_s": 3.4, "lifetime_ps": 40, "percent_of_heat": 2.9}, {"branch": 3, "at": "q = (1/11, 0, 0)", "equivalent_wavevectors": 4, "frequency_cm-1": 45, "speed_km_per_s": 5.5, "lifetime_ps": 13, "percent_of_heat": 2.5}, {"branch": 1, "at": "q = (1/11, 0, 1/3)", "equivalent_wavevectors": 8, "frequency_cm-1": 33, "speed_km_per_s": 3.3, "lifetime_ps": 21, "percent_of_heat": 2.2}, {"branch": 5, "at": "q = (1/11, 0, 2/3)", "equivalent_wavevectors": 8, "frequency_cm-1": 80, "speed_km_per_s": 5.4, "lifetime_ps": 10, "percent_of_heat": 2.2}], "heat_capacity_weighted_anharmonic_linewidth_percent_of_frequency": 3.0, "cubic_forces_at_classical_thermal_displacements_percent_of_harmonic": 16, "four_phonon_percent_of_heat_carrying_phonons_scattering": 7, "tunnelling_percent_of_conductivity": 10}, "structure": {"cell": {"a": 3.851, "c": 20.169}, "sites": [["Sr", "2a", 0, 0, 0], ["Sr", "4e", 0, 0, 0.1816], ["Ga", "4e", 0, 0, 0.3962], ["O", "4e", 0, 0, 0.3037], ["O", "8g", 0, 0.5, 0.0845]], "relaxed_in": "r²SCAN", "starting_structure": "a calculated one from the Open Quantum Materials Database"}, "ground_state": {"method": "r²SCAN", "program": "dft", "energy_above_hull_meV_per_atom": 16, "magnetic_order": "none"}, "notes_on_the_results": {"notes": ["The conductivity would be 8% higher without four-phonon scattering, and 1% lower in the relaxation-time approximation.", "Our own correction for the longest sound waves, which phono3py's mesh samples poorly, gives 10% of the conductivity.", "A separate calculation of its harmonic spectrum, by frozen waves, found no imaginary mode at its own wavevectors."]}, "run_times": {"this_property": ["Drawing of randomly displaced supercells: 1 s on 4 vCPUs (AMD EPYC).", "r²SCAN single point, 70 runs: from 8 s (55 atoms, 2×2×2 k-mesh) to 21 s (55 atoms, 3×3×3 k-mesh) on 16 vCPUs, summing to 13 min.", "r²SCAN single point, 14 runs (33 atoms, 12 k-points): 13 to 17 s each on 4 vCPUs, summing to 3.5 min.", "r²SCAN DFPT permittivity and Born charges with their ground state (11 atoms, 100 k-points, further k-points of its own for the field's response): 11 s on 16 vCPUs (AMD EPYC).", "phono3py and FourPhonon, phonon Boltzmann transport with three-phonon scattering and randomly sampled four-phonon processes, after a fit of force constants to given forces (11 atoms, 726 three-phonon q-points): 3.1 min on 16 vCPUs (AMD EPYC).", "Together these used 4.5 vCPU-hours."]}}